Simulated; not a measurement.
{"formula": "NiRh2Sn4", "space_group": "C2/m", "property": "relaxed structure and formation energy", "method": {"name": "r²SCAN", "program": "dft", "known_error": "On alloys and other crystals with few anions or none in our tests, it missed measured formation enthalpies by 0.05 eV per atom and volumes by 1.5% on average. Its competing phases and elements may have used any of our builds. Put on one zero, their energies agreed within 0.13 meV per atom in nine of ten, but about one magnetic run in fifty ended in another state."}, "notes": ["A learned potential took the relaxation's first steps, and DFT finished it. No distortion of lower symmetry was looked for, except any that an order of spins or orbitals brings, so the crystal may be unstable against one.", "The values with spin–orbit coupling rest on a further run, with no atom moved. All the others leave it out.", "The hull is built from a list of measured and predicted phases of these elements, in the same method. Most of those were relaxed by a learned potential and then loosely by DFT, which in a few left the potential's cell as it was.", "In our tests the cohesive energies of 22 transition metals missed by 0.4 eV per atom on average, and a compound carries its elements' errors in proportion.", "The states at the Fermi level are averaged over about 0.1 eV.", "A label such as Sn1 counts that element's sites, in the structure's order.", "The formation energy is relative to ferromagnetic fcc Ni, fcc Rh and grey Sn.", "Our list of phases has no other structure of this formula, so none was compared.", "r²SCAN puts grey tin, the reference for Sn, about 0.1 eV per atom too far below white tin, the metal (against the real difference in Mehl et al., arXiv:2010.07168). So a metal's formation energy can be about 0.1 eV too high for each Sn atom, as our fit to measured intermetallics also finds, with a wide scatter. That changes its energy above the hull only where elemental Sn is a competing phase."], "structure": {"cell": {"a": 13.196, "b": 3.591, "c": 6.486, "beta": 117.8}, "sites": [["Ni", "2a", 0, 0, 0], ["Rh", "4i", 0.2469, 0, 0.2927], ["Sn", "4i", 0.0982, 0, 0.4561], ["Sn", "4i", 0.3642, 0, 0.0422]], "relaxed_in": "r²SCAN", "before_relaxation": {"source": "a calculated one from the Alexandria database", "space_group": "C2/m", "cell": {"a": 13.411, "b": 3.605, "c": 6.533, "beta": 117.81}, "sites": [["Ni", "2a", 0, 0, 0], ["Rh", "4i", 0.2469, 0, 0.2937], ["Sn", "4i", 0.0979, 0, 0.4557], ["Sn", "4i", 0.3648, 0, 0.0451]]}}, "values": {"formation_energy_eV_per_atom": -0.289, "energy_above_hull_meV_per_atom": 93, "cohesive_energy_eV_per_atom": 4.37, "band_gap_eV": 0.0, "states_at_fermi_level_per_eV_per_atom": 0.38, "unenhanced_sommerfeld_coefficient_mJ_per_K2_per_mol_of_atoms": 0.89, "density_g_per_cm3": 9.03, "volume_Å3_per_atom": 19.42, "magnetic_order": "none", "formation_energy_with_spin_orbit_eV_per_atom": -0.286, "band_gap_with_spin_orbit_eV": 0.0, "states_at_fermi_level_with_spin_orbit_per_eV_per_atom": 0.38, "dimensions_of_bonding": 3, "is_polar": false, "nearest_neighbours_Å": {"Ni–Sn": 2.62, "Rh–Sn": 2.63}, "neighbours": {"Ni": "6 Sn (2 at 2.62 and 4 at 2.64 Å) and 2 Rh at 2.91 Å", "Rh": "6 Sn at 2.63 to 2.72 Å, 1 Ni at 2.91 Å and 2 Rh at 3.20 Å", "Sn1": "1 Ni at 2.62 Å, 3 Rh (1 at 2.63 and 2 at 2.64 Å) and 1 Sn at 2.90 Å", "Sn2": "2 Ni at 2.64 Å, 3 Rh (2 at 2.67 and 1 at 2.72 Å) and 2 Sn at 3.33 Å"}, "shortest_distances_of_other_pairs_Å": {"Ni–Ni": 3.59}, "lowest_mixture_of_other_formulas": [{"formula": "Rh5Sn7", "space_group": "I4mm", "share_of_atoms": 0.476, "formation_energy_eV_per_atom": -0.453, "structure_is_by_analogy": true}, {"formula": "Ni6Sn5", "space_group": "C2/c", "share_of_atoms": 0.262, "formation_energy_eV_per_atom": -0.226, "structure_is_from": "our own calculations"}, {"formula": "RhSn2", "space_group": "Fm-3m", "share_of_atoms": 0.262, "formation_energy_eV_per_atom": -0.407, "structure_is_by_analogy": true}], "energy_above_that_mixture_meV_per_atom": 93}, "notes_on_the_results": {"notes": ["No lower state came from starting with parallel or opposed spins."]}, "run_times": {"relaxation_and_ground_state": ["The learned potential PET-OMat, first guess at the structure, which DFT may not use (7 atoms): 14 s on 4 vCPUs (AMD EPYC).", "r²SCAN single point, 7 runs (7 atoms): from 14 s (240 k-points, light settings) to 29 s (240 k-points, spin-polarised, light settings) on 4 vCPUs (Intel Xeon), summing to 2.2 min.", "r²SCAN single point, 6 runs: from 10 s (14 atoms, 144 k-points, spin-polarised, light settings) to 24 s (14 atoms, 120 k-points, spin-polarised, light settings) on 16 vCPUs, summing to 1.7 min.", "r²SCAN relaxation, 2 runs (7 atoms): 18 s (288 k-points, 7 steps) and 26 s (768 k-points, 6 steps) on 16 vCPUs (Intel Xeon).", "r²SCAN single point with band energies (7 atoms, 384 k-points, bands at 432 k-points): 25 s on 16 vCPUs (Intel Xeon).", "r²SCAN single point with density of states (7 atoms, 135 k-points, 1,080-point k-mesh for the density of states): 9 s on 16 vCPUs (Intel Xeon).", "r²SCAN+SOC single point with density of states (7 atoms, 135 k-points, 1,080-point k-mesh for the density of states): 46 s on 16 vCPUs (Intel Xeon).", "Together these used 70 vCPU-minutes."]}}